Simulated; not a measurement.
{"formula": "La2MnCrO6", "space_group": "P2_1/c", "property": "band gap and magnetic moments under pressure", "method": {"name": "r²SCAN+U (U = 1.7 eV on Mn and 1 eV on Cr), from cells of slightly less and more volume with the shape and atoms relaxed, at 0 K", "program": "dft", "known_error": "In our tests of r²SCAN on nine mostly stiff crystals without moments, the gap's dE/d ln V was on average 1.0 eV from the measured one and its dE/dP 7 meV per GPa, though a soft crystal's error per GPa can be many times that, and those tests say nothing of a magnet's slopes."}, "notes": ["The remaining notes are on the crystal's structure and ground state.", "In our tests on oxides, the gap in r²SCAN with a U missed measured ones by 0.5 eV on average, and was about as often too wide as too narrow.", "r²SCAN+U can choose the wrong magnetic order, or give one to a crystal that really has none."], "caution": "Some of these results are doubtful; see the notes after them.", "values": {"gap_slope_with_pressure_meV_per_GPa": -7.2, "gap_slope_with_log_volume_eV": 1.22, "least_direct_gap_slope_with_log_volume_eV": 0.3, "log_moment_slope_with_log_volume": 0.22, "hydrostatic_bulk_modulus_GPa": 169}, "structure": {"cell": {"a": 5.607, "b": 5.631, "c": 9.403, "beta": 125.93}, "sites": [["La", "4e", 0.258, 0.0329, 0.7506], ["Mn", "2a", 0, 0, 0], ["Cr", "2d", 0.5, 0, 0.5], ["O", "4e", 0.172, 0.014, 0.2436], ["O", "4e", 0.2611, 0.7111, 0.0392], ["O", "4e", 0.3271, 0.2201, 0.0384]], "relaxed_in": "r²SCAN+U (U = 1.7 eV on Mn and 1 eV on Cr)", "starting_structure": "a calculated one from the Materials Project"}, "ground_state": {"method": "r²SCAN+U", "program": "dft", "energy_above_hull_meV_per_atom": 26, "band_gap_eV": 0.7, "magnetic_order": "antiferromagnetic"}, "notes_on_the_results": {"notes": ["With 2% less and more volume (steps of 0.02 in ln V), and the shape and atoms relaxed, in the same magnetic order, the pressure changes by +3.54 and −3.23 GPa, which is a bulk modulus of 169 GPa. Each 1% of volume changes a by 0.20%, b by 0.48% and c by 0.27%, and the angles too.", "The r²SCAN+U gap changes by −27 meV when squeezed and by +22 meV when stretched, so dE/d ln V is 1.22 eV and dE/dP is −7.2 meV per GPa.", "The least direct gap changes by −8 meV when squeezed and by +4 meV when stretched, so its dE/d ln V is 0.30 eV and its dE/dP is −1.8 meV per GPa. The two sides differ, so that slope is rough.", "The integral of the spin density's size, which is 0.72 μB per atom, changes by −0.42% when squeezed and by +0.45% when stretched, so d ln m/d ln V is 0.22.", "In this method a strain lowers the structure's energy, so it is mechanically unstable, and these results are for it with its symmetry kept.", "A slope of under 1 eV in the volume is within the method's error, so even its sign is unsure.", "The remaining notes are on the crystal's structure and ground state.", "Another structure of this formula, one from the Materials Project in space group P-1, lies 6 meV per atom below the crystal."]}, "run_times": {"this_property": ["r²SCAN+U relaxation in a fixed cell, 7 runs (20 atoms, 160 k-points, spin-polarised): from 30 s (2 steps) to 86 s (4 steps) on 16 vCPUs (AMD EPYC), summing to 7.7 min.", "r²SCAN+U single point with band energies, 3 runs (20 atoms, 160 k-points, spin-polarised): from 40 s (bands at 83 k-points) to 50 s (bands at 101 k-points) on 16 vCPUs (AMD EPYC), summing to 2.2 min.", "Together these used 2.6 vCPU-hours."]}}